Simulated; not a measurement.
{"title": "Infrared bands of the groups that end chlorinated monoclinic HfO₂(-111), with 2.3 terminal Cl and 6.9 bridging Cl per nm²", "sort": "a face's ending", "surface": "chlorinated monoclinic HfO₂(-111), with 2.3 terminal Cl and 6.9 bridging Cl per nm²", "series": [{"series": "faces that are ended with Cl", "what_changes": "the surface", "here": "chlorinated monoclinic HfO₂(-111), with 2.3 terminal Cl and 6.9 bridging Cl per nm²"}], "method": {"structures": "The slab was cut from the bulk crystal, with 3 trilayers, of which the lowest is held. Some of the top layer's O were each exchanged for two Cl, at places that were sought with the learned potential PET-MAD and ranked in r²SCAN+rVV10. Its back has the same ending, which is held too. Its Cl are crowded, as close as about 3 Å, so taking one off also releases strain. r²SCAN+rVV10 in our DFT code relaxed the slab. The periodic cell is 11.87 by 12.09 Å at 114°, with about 10 Å of vacuum along z. For this record each method relaxed all but the 42 held atoms again, in that same cell, by our quasi-Newton optimiser on VASP's forces, to 0.015 eV/Å unless a doubt says otherwise.", "dft": "Plane-wave PAW DFT in VASP 6.6.1, with a cutoff of 520 eV, the Γ point alone, Gaussian smearing of 0.01 eV, a dipole correction, and no spin unless a note says so. A value is r²SCAN+rVV10's unless it names another method.", "vibrations": "Each method's force constants are from central differences of its forces, at ±0.03 Å, or ±0.015 Å for an H on C, N, O, F or another H. Only the atoms whose positions are listed move: the top's ending groups, and usually the atoms that hold them. The others are held in place, and atoms that a translation of the slab relates share their constants.", "bands": "A band gathers nearby modes with one assignment, and gives their summed intensity and their mean wavenumber, weighted by the intensities of r²SCAN+rVV10's modes. Another method's modes, and those with every moving H replaced by D, are matched by overlap, and left out where that is poor. Modes under 300 cm⁻¹ aren't given, nor the slab's own, nor most that are dark because like groups move out of phase. A band's coupling is the kinetic energy that the held neighbours would have as free masses, as a share of its own. It's stated from 4%, where the band is less sure, and the band is left out from 8%, or from 30% for a ligand's own motion. Some that are given still lie among the slab's own phonons, and would mix with them.", "assignments": "Symmetric and antisymmetric compare a bridge's bonds to like atoms, and otherwise the like bonds of the atom that is named first.", "intensities": "An intensity is the usual double-harmonic one, per mole of cells, for only the named directions of the field. The normal one is from the slope of the whole cell's dipole, so it includes the slab's screening, and is that for a field in the vacuum. No in-plane one is given for a structure with spin, a gap under 0.5 eV or Born charges that failed our checks, where a band that looks weak may be strong for a field along the surface."}, "known_errors": ["Against 27 measured bands of groups on oxides and nitrides, mostly as powders or films, r²SCAN+rVV10's wavenumbers (with anharmonicity for stretches of H, and otherwise harmonic) are a median 1.5% off, or 27 cm⁻¹, with 11 too high. 25 are within 6%, and the worst is 9% off. Of 24 differences of 20 cm⁻¹ or more between like bands, 19 have the right sign, and their median error is 60%. 2 more measured bands couldn't be matched with a calculated one. 1 hadn't finished, and couldn't turn the verdict. That missed our marks, which were a median of 2.5%, nine in ten within 6%, four signs in five, and differences to 50%.", "Intensities weren't checked on surfaces. In 21 measured bands of 8 small gases, r²SCAN+rVV10's are a median 18% off, and lie between 0.7 and 1.6 times the measured ones, which are themselves unsure by 10 to 20%.", "On 10 structures, letting one more shell of atoms move moved the bands above 1200 cm⁻¹ by a median of under 0.1% (at most 0.9%), and moved or split the lower ones by a median 0.7% (at most 7.4%). The former's intensities of over 10 km/mol changed by a median of under 1% (at most 87%).", "On 10 structures, a cutoff of 800 eV with finer grids (or on a metal a finer k-mesh and semicore shells) moved the bands above 1200 cm⁻¹ by a median 0.4% (at most 0.9%), and moved or split the lower ones by a median 0.2% (at most 2.1%). The former's intensities of over 10 km/mol changed by a median 3% (at most 25%).", "Wavenumbers are unscaled, and are for this one structure at rest, with its periodic images moving in phase. Overtones, Fermi resonances, line widths, temperature, other conformers and sites, and coupling to groups that are held are all left out."], "on_this_surface": {"moving_atoms": "Hf₁₂Cl₁₂", "modes_given": "0 of 72", "strongest_left_out_for_their_coupling": ["Hf–Cl stretch of Cl on Hf", "symmetric Hf–Cl stretch of Cl on two Hf"], "positions_Å": "Hf88 2.20 9.03 13.16; Hf89 -4.06 5.36 13.16; Hf90 8.47 12.71 13.16; Hf94 -3.48 9.38 13.32; Hf95 9.05 16.73 13.32; Hf96 2.79 13.06 13.32; Hf100 -0.45 14.40 13.73; Hf101 -6.71 10.72 13.73; Hf102 5.82 18.08 13.73; Hf106 -0.70 10.80 13.88; Hf107 -6.96 7.12 13.88; Hf108 5.57 14.48 13.88; Cl109 -5.23 8.82 15.01; Cl110 7.30 16.18 15.01; Cl111 1.04 12.50 15.01; Cl112 7.24 13.20 15.35; Cl113 0.97 9.52 15.35; Cl114 -5.29 5.85 15.35; Cl115 -2.62 10.61 15.55; Cl116 -8.89 6.93 15.55; Cl117 3.64 14.29 15.55; Cl118 -1.16 14.70 16.03; Cl119 5.10 18.38 16.03; Cl120 -7.43 11.02 16.03"}, "notes": ["No band is left to give on this surface, since every mode is too low, dark, the slab's own, or too strongly coupled to the held atoms."], "run_times": ["r²SCAN+rVV10 relaxation in VASP, after a rough warm-up in PBEsol, 2 runs (120 atoms): 1,340 to 7,983 s each on 32 vCPUs (AMD EPYC).", "r²SCAN+rVV10 force constants and dipole derivatives by finite differences in VASP, after a rough warm-up in PBEsol, 3 runs (120 atoms): 5,204 to 6,763 s each on 32 vCPUs (AMD EPYC).", "rev-vdW-DF2 relaxation in VASP, after a rough warm-up in PBEsol, 2 runs (120 atoms): 627 to 13,001 s each on 16 vCPUs (Intel Xeon).", "rev-vdW-DF2 force constants and dipole derivatives by finite differences in VASP, after a rough warm-up in PBEsol, 3 runs (120 atoms): 3,937 to 4,522 s each on 16 vCPUs (AMD EPYC, Intel Xeon).", "PBEsol relaxation in VASP, after a rough warm-up in PBEsol (120 atoms): 11,946 s on 16 vCPUs (AMD EPYC).", "PBEsol force constants and dipole derivatives by finite differences in VASP, after a rough warm-up in PBEsol, 3 runs (120 atoms): 2,706 to 3,977 s each on 16 vCPUs (AMD EPYC).", "PBEsol Born charges by perturbation theory in VASP, after a rough warm-up in PBEsol (120 atoms): 7,480 s on 16 vCPUs (AMD EPYC)."]}